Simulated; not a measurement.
{"formula": "Pd6GeSi2", "space_group": "P-62m", "property": "relaxed structure and formation energy", "method": {"name": "r²SCAN", "program": "dft", "known_error": "On alloys and other crystals with few anions or none in our tests, it missed measured formation enthalpies by 0.05 eV per atom and volumes by 1.5% on average. Its competing phases and elements may have used any of our builds. Put on one zero, their energies agreed within 0.13 meV per atom in nine of ten, but about one magnetic run in fifty ended in another state."}, "notes": ["A learned potential took the relaxation's first steps, and DFT finished it. No distortion of lower symmetry was looked for, except any that an order of spins or orbitals brings, so the crystal may be unstable against one.", "The hull is built from a list of measured and predicted phases of these elements, in the same method. Most of those were relaxed by a learned potential and then loosely by DFT, which in a few left the potential's cell as it was.", "In our tests the cohesive energies of 22 transition metals missed by 0.4 eV per atom on average, and a compound carries its elements' errors in proportion.", "The states at the Fermi level are averaged over about 0.1 eV.", "A label such as Pd1 counts that element's sites, in the structure's order.", "The formation energy is relative to fcc Pd (ferromagnetic in r²SCAN, unlike the real metal; the moments lower that metal by about 10 meV per Pd atom), diamond Ge and diamond Si."], "structure": {"cell": {"a": 6.527, "c": 3.53}, "sites": [["Pd", "3f", 0.3955, 0, 0], ["Pd", "3g", 0.7265, 0, 0.5], ["Ge", "1a", 0, 0, 0], ["Si", "2d", "1/3", "2/3", 0.5]], "relaxed_in": "r²SCAN", "before_relaxation": {"source": "a calculated one from the Open Quantum Materials Database", "space_group": "P-62m", "cell": {"a": 6.615, "c": 3.526}, "sites": [["Pd", "3f", 0.3939, 0, 0], ["Pd", "3g", 0.7246, 0, 0.5], ["Ge", "1a", 0, 0, 0], ["Si", "2d", "1/3", "2/3", 0.5]]}}, "values": {"formation_energy_eV_per_atom": -0.607, "energy_above_hull_meV_per_atom": 37, "cohesive_energy_eV_per_atom": 4.81, "band_gap_eV": 0.0, "states_at_fermi_level_per_eV_per_atom": 0.2, "unenhanced_sommerfeld_coefficient_mJ_per_K2_per_mol_of_atoms": 0.46, "density_g_per_cm3": 9.78, "volume_Å3_per_atom": 14.47, "magnetic_order": "none", "dimensions_of_bonding": 3, "is_polar": false, "nearest_neighbours_Å": {"Pd–Si": 2.39, "Pd–Ge": 2.51}, "neighbours": {"Pd1": "1 Ge at 2.58 Å, 4 Si at 2.67 Å and 6 Pd (2 at 2.79 and 4 at 2.89 Å)", "Pd2": "2 Si at 2.39 Å, 2 Ge at 2.51 Å and 6 Pd (2 at 2.79 and 4 at 2.89 Å)", "Ge": "9 Pd (6 at 2.51 and 3 at 2.58 Å) [tricapped trigonal prism]", "Si": "9 Pd (3 at 2.39 and 6 at 2.67 Å)"}, "shortest_distances_of_other_pairs_Å": {"Ge–Ge": 3.53, "Si–Si": 3.53}, "lowest_mixture_of_other_formulas": [{"formula": "Pd4GeSi", "space_group": "Pnma", "share_of_atoms": 0.667, "formation_energy_eV_per_atom": -0.618, "structure_is_from": "Alexandria"}, {"formula": "Pd2Si", "space_group": "P-62m", "share_of_atoms": 0.333, "formation_energy_eV_per_atom": -0.683, "structure_is_from": "the Materials Project"}], "energy_above_that_mixture_meV_per_atom": 33}, "notes_on_the_results": {"notes": ["The crystal lies 37 meV per atom above another structure of this formula, one from our own calculations in space group P-6. That structure has a formation energy of −0.644 eV per atom and 14.4 Å³ per atom, and is listed with 9 atoms in its primitive cell. On its own mesh of k-points, that structure's gap is zero in r²SCAN.", "The relaxed crystal is itself among the listed phases, one from OQMD.", "No lower state came from starting with parallel spins.", "Its electrons could fill whole bands, but these overlap the next by at least 1.89 eV."]}, "run_times": {"relaxation_and_ground_state": ["The learned potential PET-MAD, first guess at the structure, which DFT may not use (9 atoms): 15 s on 4 vCPUs (AMD EPYC).", "r²SCAN single point, 5 runs (9 atoms): from 12 s (360 k-points, light settings) to 23 s (896 k-points) on 4 vCPUs (AMD EPYC), summing to 84 s.", "r²SCAN relaxation (9 atoms, 396 k-points, 5 steps): 18 s on 4 vCPUs (AMD EPYC).", "r²SCAN single point with band energies (9 atoms, 396 k-points, bands at 158 k-points): 35 s on 4 vCPUs (AMD EPYC).", "Together these used 10 vCPU-minutes."]}}